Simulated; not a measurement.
{"formula": "TbFe2Al10", "space_group": "Cmcm", "property": "altermagnetism and spin splitting", "method": {"name": "r²SCAN", "program": "our DFT code", "known_error": "Its classing of a given order agreed with a second analysis for all 137 antiferromagnets in our tests, so it is as sure as the calculated order and structure."}, "notes": ["The class leaves out the moments of the 4f electrons that are held in the core, and so holds only while those have no order of their own.", "The remaining notes are on the crystal's structure and ground state.", "Tb is calculated as trivalent, with its 4f electrons held in the core, so their moment and levels are left out. Its PAW file is pslibrary's, regenerated with an added f projector that was set by agreement with VASP."], "caution": "The crystal's structure or ground state is in some doubt; see the notes after the results.", "structure": {"cell": {"a": 8.882, "b": 10.088, "c": 8.915}, "sites": [["Tb", "4c", 0, 0.1247, 0.25], ["Fe", "8d", 0.25, 0.25, 0], ["Al", "8e", 0.2275, 0, 0], ["Al", "8f", 0, 0.1598, 0.5973], ["Al", "8f", 0, 0.3756, 0.0509], ["Al", "8g", 0.1505, 0.6287, 0.25], ["Al", "8g", 0.2282, 0.3603, 0.25]], "relaxed_in": "r²SCAN", "starting_structure": "a calculated one from the Materials Project"}, "values": {"is_altermagnet_without_4f_moments": false, "largest_spin_moment_within_a_sphere_without_4f_moments_μB": 0.86, "best_other_order_less_best_altermagnet_meV_per_magnetic_atom": -5.3}, "ground_state": {"method": "r²SCAN", "program": "our DFT code", "energy_above_hull_meV_per_atom": 0, "magnetic_order_without_4f_moments": "antiferromagnetic"}, "notes_on_the_results": {"notes": ["In the calculated order, spins are opposed in all of the Fe–Fe pairs at 4.44 Å and in all at 4.46 Å. The real crystal's pattern can be another.", "It isn't an altermagnet, since a translation takes one spin's atoms to the other's, which makes the two spins' bands the same at every k-point. Of the orders that were searched, the best altermagnet lies 5.3 meV per Fe higher. That compares the best order of each sort on the structure and k-points of the search's rougher runs, and so leaves out what each gains by relaxing.", "The remaining notes are on the crystal's structure and ground state.", "Only some starts reach its moments, and DFT often gives such a metal moments that the real one lacks, so this one's may not be real."]}}